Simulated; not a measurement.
{"material": "amorphous SiO₂/largely crystalline HfO₂ with an oxide layer of 50% Al and 50% Y", "family": "dipole layers between amorphous silica and largely crystalline hafnia", "design": {"dopant": "Y", "codopant": "Al", "share": 50}, "added_cations_1e14_per_cm2": {"Al": 3.63, "Y": 3.63}, "method": "Learned potentials made this structure. NEP89 quenched the two films, and PET-MAD relaxed them, and then, with every mass set to 25 u, melted the middle of the stack at 5000 K, held it at 3200 K for 4.5 ps, cooled it to 1400 K in 9 ps and then to 100 K, and relaxed it. r²SCAN at 500 eV (PAW, Γ point, dipole correction) then relaxed it for up to 12 steps, towards 0.12 eV/Å. Atoms tagged 0 stayed where the potentials put them, and those tagged 2 moved as one body. The undoped stacks' and crystalline oxides' values were calculated beforehand in the DFT code, with the same PAW files. A threshold shift is the vacuum step of a blank, which is the same stack with a layer of HfO₂, less this stack's.", "check_against_measurements": "This method missed its check: for six elements, differences between mean shifts were 0.32 V off, where 0.25 was allowed and predicting no change gives 0.44. That supports a large change's direction, and not its size. The other quantities are unchecked. Measured with Al alone, in other stacks: +40 mV for each 10¹⁴/cm² (Suarez-Segovia et al., IEEE Electron Device Letters), and +0.12 V for 0.56 nm of its oxide (Zheng et al., IEEE Transactions on Electron Devices, 2022). Measured with Y alone, in other stacks: −0.14 V for 0.1 nm of its oxide, and −0.22 V for 0.7 nm (Zheng et al., IEEE Transactions on Electron Devices, 2022).", "limits": "There is no silicon channel, gate metal or fixed charge, and the layer was put at the interface by hand. The potentials have no explicit long-range electrostatics. PET-MAD's energies favour large dipoles more than r²SCAN's do, so it probably exaggerates differences between layers. The slab's free faces can set its gap. The melt's height is fixed by an assumed volume for each oxide, which the added thickness mostly repeats.", "note": "This is one small glass. Its step scatters from glass to glass by 0.6 to 1.2 V, depending on the layer, so only the mean of many is a prediction. A state's shares are as the DFT code divides it among the atoms, and another division would give other shares.", "zero_of_the_shifts": "The blank only adds HfO₂ to HfO₂, which should shift nothing, yet its vacuum step lies 0.26 ± 0.05 V from that of the stack with no layer, for an unknown cause. So the zero of these shifts is unsure by about that much, and those from the blank were mostly more negative than the measured ones. This layer's mean shift is negative from the blank and positive from the stack with no layer, so the calculation doesn't show which way it moves a threshold.", "threshold_shift_of_all_cells_V": {"mean": -0.181, "standard_error": 0.07, "cells": 128, "mean_from_the_stack_with_no_layer": 0.084}, "r2SCAN": {"vacuum_step_hafnia_less_silica_eV": -0.064, "slab_gap_eV": 2.948, "highest_filled_state_shares": {"O": 0.95, "Si": 0.0, "Hf": 0.04, "Al": 0.0, "Y": 0.0}, "lowest_empty_state_shares": {"O": 0.51, "Si": 0.48, "Hf": 0.0, "Al": 0.0, "Y": 0.0}, "threshold_shift_V": -1.226, "largest_force_left_eV_per_angstrom": 1.13, "dopants": {"Al": {"effective_coordination_number": 3.87, "oxygen_bond_angstrom": 1.767, "share_of_its_oxygens_on_Si": 0.15, "share_of_its_oxygens_on_Hf": 0.69}, "Y": {"effective_coordination_number": 5.56, "oxygen_bond_angstrom": 2.295, "share_of_its_oxygens_on_Si": 0.38, "share_of_its_oxygens_on_Hf": 0.71}}, "Si_O_Si_bridges": 44, "oxygens_on_one_Si": 8, "O_O_bonds": 0}, "structure_from_the_learned_potentials": {"cell_angstrom": [10.5, 10.5, 29.0], "elements": "O Si O Si O O O Si Si Si Si O O O O O O O Si O O O O O O O O Si Si O O O Si Si Si Si O O O O O Si O Si Si O O Si O O O Si Si Si O O Si O O O O O O O O O O Si Si O O Si O O O Hf Hf O O O O Hf Hf O O Hf O O O Hf Hf O Hf O O O O O O Hf Hf Hf O Hf Hf O O O O O O O O O Hf Hf Hf O O O O Hf Hf O O O Hf O O Hf O Hf Hf O Hf O O O O Hf O O O O Al Y O Y Y O O Y O Al O O O O O O Al O Al O", "tags": "00011100100010000111001100100010110000110000111000011111110011111011111012211122112222122111112111222211121111111112222122222211112121212212222211111111111111111111", "positions_angstrom": [[5.39, 8.342, 5.822], [2.246, 3.444, 5.906], [2.34, 6.485, 7.89], [1.917, 8.721, 11.771], [9.179, 5.148, 10.689], [5.714, 9.79, 12.525], [1.194, 2.421, 5.188], [0.856, 8.887, 6.404], [7.865, 4.458, 10.059], [4.861, 2.137, 6.52], [2.404, 6.354, 6.261], [0.125, 1.775, 7.514], [0.571, 7.974, 12.265], [1.341, 10.381, 5.967], [5.27, 7.155, 8.138], [6.27, 3.005, 6.532], [5.158, 4.375, 8.381], [3.049, 3.629, 9.937], [1.014, 1.237, 11.131], [8.432, 7.332, 12.16], [3.773, 2.955, 5.614], [7.704, 4.504, 8.416], [5.642, 4.167, 14.904], [5.793, 7.149, 12.453], [3.962, 6.274, 5.892], [1.108, 8.76, 8.002], [2.218, 8.08, 10.232], [6.443, 4.4, 7.385], [5.823, 9.786, 6.436], [7.312, 9.922, 5.847], [9.236, 9.206, 13.816], [1.628, 7.661, 5.666], [7.169, 6.33, 12.121], [8.332, 1.559, 11.456], [0.986, 2.712, 8.494], [5.941, 8.342, 8.993], [6.418, 5.698, 6.393], [5.719, 9.681, 8.065], [1.597, 10.295, 11.422], [1.96, 9.757, 13.94], [4.353, 1.982, 8.072], [0.433, 1.247, 6.01], [5.031, 0.62, 5.962], [8.786, 10.09, 6.4], [9.687, 7.805, 13.193], [5.173, 8.557, 10.35], [3.428, 8.393, 12.346], [1.553, 7.498, 8.904], [9.752, 8.802, 6.137], [9.444, 0.815, 5.548], [1.853, 4.984, 5.571], [2.499, 3.812, 11.479], [0.18, 5.172, 10.15], [4.987, 8.465, 11.971], [7.882, 0.237, 10.536], [1.81, 2.351, 12.054], [6.204, 0.415, 13.579], [5.341, 2.728, 10.569], [0.121, 3.906, 9.141], [8.699, 10.322, 8.015], [7.564, 8.312, 9.3], [6.766, 5.475, 10.733], [7.296, 5.072, 13.146], [0.305, 6.578, 9.38], [1.344, 1.61, 9.617], [2.088, 3.343, 7.505], [1.274, 4.883, 11.309], [8.01, 9.829, 9.305], [4.498, 3.141, 9.286], [7.954, 2.929, 10.69], [7.433, 1.368, 12.796], [5.295, 6.881, 6.536], [4.034, 8.494, 15.78], [7.809, 0.582, 23.808], [7.481, 9.332, 21.994], [4.807, 2.534, 19.671], [3.116, 7.318, 17.566], [8.968, 9.164, 16.62], [10.25, 0.587, 23.757], [4.952, 9.339, 21.798], [2.508, 0.354, 16.33], [8.76, 4.968, 17.96], [1.119, 4.082, 22.283], [2.558, 4.081, 23.809], [4.999, 7.587, 23.756], [8.955, 5.832, 23.383], [2.237, 6.45, 19.082], [7.809, 4.082, 23.812], [2.232, 2.332, 21.995], [10.209, 2.257, 19.645], [5.962, 8.566, 16.267], [7.958, 6.026, 19.334], [7.27, 5.242, 15.188], [6.215, 0.703, 20.113], [2.559, 0.581, 23.809], [8.902, 0.527, 19.624], [1.027, 3.768, 20.152], [0.943, 0.532, 20.141], [7.481, 2.334, 21.996], [3.704, 5.832, 23.384], [3.704, 9.331, 23.383], [6.369, 4.084, 22.284], [6.728, 4.944, 17.294], [2.107, 4.544, 18.616], [5.016, 9.526, 19.631], [2.231, 9.332, 21.995], [6.235, 9.789, 17.92], [3.3, 9.166, 18.527], [9.934, 1.39, 11.551], [4.264, 4.552, 18.897], [3.752, 0.734, 19.801], [0.975, 3.231, 15.216], [6.814, 10.128, 14.887], [0.293, 4.19, 17.678], [5.998, 5.859, 19.316], [1.118, 0.582, 22.284], [8.955, 2.333, 23.385], [10.25, 4.088, 23.753], [10.204, 2.34, 21.799], [5.899, 7.724, 20.175], [7.81, 7.582, 23.808], [1.119, 7.583, 22.281], [8.954, 9.332, 23.384], [2.559, 7.581, 23.807], [10.203, 9.342, 21.797], [10.202, 5.841, 21.798], [2.329, 0.624, 18.338], [2.756, 5.353, 16.701], [9.755, 6.472, 17.088], [9.967, 2.431, 16.347], [2.231, 5.831, 21.994], [7.406, 1.01, 18.248], [6.368, 7.582, 22.283], [8.651, 2.91, 18.547], [6.368, 0.582, 22.282], [8.899, 4.203, 15.849], [7.482, 5.832, 21.997], [10.25, 7.588, 23.754], [0.053, 8.605, 18.918], [3.704, 2.332, 23.385], [4.954, 2.338, 21.8], [4.999, 4.086, 23.756], [5.0, 0.584, 23.755], [4.952, 5.841, 21.799], [2.446, 9.258, 15.49], [0.603, 5.409, 15.606], [3.057, 2.574, 18.217], [1.77, 1.336, 14.33], [4.712, 3.835, 16.782], [9.966, 6.565, 14.193], [8.248, 1.22, 16.46], [5.544, 3.399, 12.715], [3.57, 4.18, 12.576], [8.851, 10.22, 15.242], [5.147, 7.144, 17.726], [0.492, 1.528, 17.899], [1.442, 8.079, 16.457], [6.242, 3.975, 20.222], [5.802, 2.233, 17.945], [10.219, 0.943, 14.99], [10.092, 9.792, 20.002], [5.072, 1.523, 13.811], [10.202, 8.158, 17.278], [6.895, 7.135, 15.384]]}, "structure_after_r2SCAN": {"cell_angstrom": [10.5, 10.5, 29.0], "elements": "O Si O Si O O O Si Si Si Si O O O O O O O Si O O O O O O O O Si Si O O O Si Si Si Si O O O O O Si O Si Si O O Si O O O Si Si Si O O Si O O O O O O O O O O Si Si O O Si O O O Hf Hf O O O O Hf Hf O O Hf O O O Hf Hf O Hf O O O O O O Hf Hf Hf O Hf Hf O O O O O O O O O Hf Hf Hf O O O O Hf Hf O O O Hf O O Hf O Hf Hf O Hf O O O O Hf O O O O Al Y O Y Y O O Y O Al O O O O O O Al O Al O", "tags": "00011100100010000111001100100010110000110000111000011111110011111011111012211122112222122111112111222211121111111112222122222211112121212212222211111111111111111111", "positions_angstrom": [[5.39, 8.342, 5.822], [2.246, 3.444, 5.906], [2.34, 6.485, 7.89], [1.961, 8.789, 11.984], [9.21, 5.158, 10.705], [5.545, 9.865, 12.455], [1.194, 2.421, 5.188], [0.856, 8.887, 6.404], [7.887, 4.538, 10.034], [4.861, 2.137, 6.52], [2.404, 6.354, 6.261], [0.125, 1.775, 7.514], [0.685, 7.832, 12.401], [1.341, 10.381, 5.967], [5.27, 7.155, 8.138], [6.27, 3.005, 6.532], [5.158, 4.375, 8.381], [3.047, 3.605, 9.907], [0.906, 1.213, 11.118], [8.527, 7.486, 11.982], [3.773, 2.955, 5.614], [7.704, 4.504, 8.416], [6.268, 4.102, 14.672], [5.93, 7.24, 12.401], [3.962, 6.274, 5.892], [1.108, 8.76, 8.002], [2.126, 8.112, 10.267], [6.443, 4.4, 7.385], [5.823, 9.786, 6.436], [7.312, 9.922, 5.847], [9.378, 9.213, 13.751], [1.628, 7.661, 5.666], [7.275, 6.459, 11.948], [8.232, 1.637, 11.424], [0.986, 2.712, 8.494], [5.941, 8.342, 8.993], [6.418, 5.698, 6.393], [5.719, 9.681, 8.065], [1.372, 10.232, 11.359], [2.255, 9.638, 13.496], [4.353, 1.982, 8.072], [0.433, 1.247, 6.01], [5.031, 0.62, 5.962], [8.786, 10.09, 6.4], [9.72, 7.778, 13.116], [5.17, 8.602, 10.32], [3.486, 8.112, 12.253], [1.553, 7.498, 8.904], [9.752, 8.802, 6.137], [9.444, 0.815, 5.548], [1.853, 4.984, 5.571], [2.511, 3.765, 11.449], [0.204, 5.172, 10.145], [4.992, 8.454, 11.928], [7.797, 0.336, 10.47], [1.808, 2.301, 11.98], [6.045, 0.48, 13.513], [5.352, 2.74, 10.547], [0.121, 3.906, 9.141], [8.699, 10.322, 8.015], [7.562, 8.333, 9.301], [6.815, 5.676, 10.543], [7.472, 5.151, 12.859], [0.3, 6.549, 9.336], [1.296, 1.602, 9.615], [2.088, 3.343, 7.505], [1.296, 4.853, 11.303], [8.009, 9.849, 9.31], [4.503, 3.137, 9.274], [7.878, 3.032, 10.704], [7.255, 1.458, 12.722], [5.295, 6.881, 6.536], [4.303, 8.29, 15.389], [8.447, 0.569, 23.456], [8.119, 9.319, 21.643], [5.441, 2.508, 19.327], [3.521, 7.272, 17.258], [9.609, 9.316, 16.553], [10.888, 0.574, 23.406], [5.59, 9.325, 21.447], [2.958, 0.171, 15.94], [9.238, 4.929, 17.7], [1.756, 4.069, 21.932], [3.196, 4.068, 23.458], [5.637, 7.574, 23.405], [9.593, 5.819, 23.032], [2.725, 6.343, 18.77], [8.447, 4.069, 23.461], [2.87, 2.319, 21.644], [10.775, 2.192, 19.325], [6.203, 8.546, 15.954], [8.486, 6.014, 19.063], [7.907, 5.355, 14.859], [6.827, 0.655, 19.754], [3.197, 0.568, 23.458], [9.509, 0.447, 19.256], [1.616, 3.692, 19.774], [1.552, 0.493, 19.77], [8.119, 2.32, 21.645], [4.341, 5.818, 23.033], [4.342, 9.317, 23.032], [7.006, 4.07, 21.933], [7.278, 4.992, 17.004], [2.663, 4.458, 18.232], [5.568, 9.502, 19.303], [2.869, 9.319, 21.644], [6.731, 9.725, 17.578], [3.838, 9.15, 18.176], [9.833, 1.464, 11.534], [4.808, 4.483, 18.63], [4.343, 0.738, 19.427], [1.508, 3.261, 14.896], [6.614, 10.191, 14.783], [0.826, 4.234, 17.291], [6.513, 5.852, 19.016], [1.756, 0.569, 21.933], [9.593, 2.32, 23.034], [10.888, 4.074, 23.402], [10.842, 2.326, 21.448], [6.498, 7.726, 19.822], [8.448, 7.569, 23.458], [1.757, 7.569, 21.93], [9.592, 9.319, 23.032], [3.197, 7.568, 23.456], [10.841, 9.328, 21.446], [10.84, 5.828, 21.447], [2.914, 0.61, 17.963], [3.257, 5.335, 16.363], [10.143, 6.469, 16.783], [10.497, 2.452, 16.053], [2.869, 5.818, 21.644], [7.98, 0.872, 17.881], [7.006, 7.569, 21.932], [9.265, 2.833, 18.162], [7.006, 0.568, 21.932], [9.43, 4.171, 15.544], [8.12, 5.818, 21.646], [10.888, 7.574, 23.403], [0.732, 8.484, 18.675], [4.342, 2.318, 23.034], [5.592, 2.325, 21.45], [5.637, 4.073, 23.405], [5.638, 0.571, 23.404], [5.59, 5.828, 21.448], [2.766, 9.112, 15.079], [1.015, 5.417, 15.325], [3.675, 2.52, 17.721], [2.449, 1.435, 14.13], [5.308, 3.826, 16.484], [9.78, 6.446, 14.052], [8.764, 1.204, 16.031], [5.647, 3.458, 12.664], [3.588, 4.091, 12.561], [9.528, 10.275, 15.129], [5.53, 7.083, 17.448], [1.094, 1.562, 17.561], [1.79, 7.944, 16.069], [6.866, 3.951, 19.864], [6.448, 2.2, 17.618], [10.878, 0.921, 14.743], [10.71, 9.733, 19.666], [4.85, 1.561, 13.727], [10.698, 8.103, 17.074], [7.276, 7.176, 15.165]]}, "run_times": ["melt and quench of 2 cells with the learned potential PET-MAD, 64 runs (164 atoms): 1,967 to 5,320 s each on 4 vCPUs (AMD EPYC, Intel Xeon).", "r²SCAN relaxation, 128 runs (164 atoms): 101 to 835 s each on 16 vCPUs (AMD EPYC, Intel Xeon).", "HSE06 single point, 4 runs (164 atoms): 487 to 615 s each on 16 vCPUs (AMD EPYC)."]}